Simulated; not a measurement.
{"formula": "AgFe2Cl8", "space_group": "C2/m", "property": "a calculation that gave no result", "of": {"calculation": "a fit to the energies of spin orders", "settings": {"transition": "Néel"}}, "method": {"name": "a fit to the energies of spin orders, for the crystal as relaxed in r²SCAN+U+rVV10 (U = 2.5 eV on Fe)", "program": "The DFT code for the ground state"}, "notes": ["The remaining notes are on the crystal's structure and ground state.", "r²SCAN+U+rVV10 can choose the wrong magnetic order, or give one to a crystal that really has none."], "caution": "The crystal's structure or ground state is in some doubt; see the notes after the results.", "structure": {"cell": {"a": 12.533, "b": 7.483, "c": 6.125, "beta": 99.13}, "sites": [["Ag", "2a", 0, 0, 0], ["Fe", "4i", 0.1816, 0, 0.6367], ["Cl", "4i", 0.1672, 0, 0.2635], ["Cl", "4i", 0.3534, 0, 0.743], ["Cl", "8j", 0.0977, 0.2325, 0.7554]], "relaxed_in": "r²SCAN+U+rVV10 (U = 2.5 eV on Fe)", "starting_structure": "a calculated one from the Alexandria database"}, "ground_state": {"method": "r²SCAN+U+rVV10", "program": "dft", "energy_above_hull_meV_per_atom": 72, "magnetic_order": "antiferromagnetic"}, "notes_on_the_results": {"notes": ["The calculation in r²SCAN+U+rVV10 (U = 2.5 eV on Fe) gave no ordering temperature. The couplings were to be fitted to the energies of collinear orders. 14 runs were made, in cells of up to 22 atoms, of which 7 are left out, for moments that changed their sizes or directions. The k-meshes have 32 to 72 points. That leaves too few to fix the couplings, so there are no values. Spins that turn over or change size with their order don't follow a Heisenberg model.", "The remaining notes are on the crystal's structure and ground state.", "The crystal has moments on Ag, which has no U, and in our tests on such compounds the gap in r²SCAN+U+rVV10 was typically a third of HSE06's."]}, "run_times": {"this_calculation": ["r²SCAN+U+rVV10 single point, 14 runs (spin-polarised): from 5 s (11 atoms, 72 k-points) to 66 s (22 atoms, 36 k-points) on 16 vCPUs, summing to 4.4 min."]}}